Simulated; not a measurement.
{"formula": "GeS", "space_group": "P4/m", "property": "spin–orbit splittings at the band edges", "method": {"name": "r²SCAN with spin–orbit coupling", "program": "dft", "known_error": "In our tests on 11 semiconductors with no atom heavier than tellurium, r²SCAN's split-off energies were typically 5% under the measured ones (in Carrier and Wei, arXiv:cond-mat/0403409), while its gaps are usually too narrow, and its spin splittings have had only one test against measurement (Sakano et al., arXiv:1205.3005)."}, "notes": ["The bands, and so the gap, were made self-consistent with spin–orbit coupling, with no atom moved.", "The crystal has an inversion, which with time reversal keeps every level twofold, so no band's spins are split.", "Coordinates of k are in the reciprocal axes of the conventional cell.", "The remaining notes are on the crystal's structure and ground state.", "The gap in r²SCAN+rVV10 is typically 20 to 30% too narrow, by our tests."], "values": {"r²SCAN_gap_without_the_coupling_eV": 1.19, "r²SCAN_gap_with_the_coupling_eV": 1.19, "valence_top_at": "near k = (0.42, 0.11, 0.01)", "conduction_bottom_at": "near k = (0.01, 0.01, 0.36)", "valence_spin_splitting_meV": 0, "valence_spin_splitting_coefficient_α_eV_Å": 0, "conduction_spin_splitting_meV": 0, "conduction_spin_splitting_coefficient_α_eV_Å": 0}, "measured": ["Measured on GeS (phase not stated): band gap 1.65 eV (indirect, bulk).", "Measured on GeS (orthorhombic, Pnma): band gap 1.8 eV.", "Measured on GeS (phase not stated): band gap 1.65 eV (direct)."], "structure": {"cell": {"a": 10.759, "c": 3.466}, "sites": [["Ge", "4j", 0.0785, 0.1887, 0], ["Ge", "4k", 0.2095, 0.5946, 0.5], ["S", "4j", 0.2827, 0.2963, 0], ["S", "4k", 0.0051, 0.3184, 0.5]], "relaxed_in": "r²SCAN+rVV10", "starting_structure": "a calculated one from the Alexandria database"}, "ground_state": {"method": "r²SCAN+rVV10", "program": "dft", "energy_above_hull_meV_per_atom": 105, "magnetic_order": "none"}, "notes_on_the_results": {"notes": ["Without the coupling, neither edge is a threefold level that lies clear of the other bands, so no split-off energy is given.", "The remaining notes are on the crystal's structure and ground state.", "Another structure of this formula, a measured one (COD 2107064) in space group Pnma, whose strongest bonds, judged by their lengths, form layers, lies 85 meV per atom below the crystal."]}, "run_times": {"this_property": ["r²SCAN single point, 2 runs (16 atoms): 9 s (32 k-points) and 18 s (108 k-points) on 4 vCPUs (AMD EPYC).", "r²SCAN single point with band energies, 3 runs (16 atoms, 32 k-points): from 9 s (bands at 30 k-points) to 14 s (bands at 46 k-points) on 16 vCPUs (AMD EPYC), summing to 33 s.", "r²SCAN+SOC single point with band energies (16 atoms, 32 k-points, with a search for the band edges over many further k-points): 20 s on 16 vCPUs (AMD EPYC).", "Together these used 16 vCPU-minutes."]}}